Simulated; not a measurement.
{"formula": "LiBeP", "space_group": "P4/nmm", "property": "dielectric response", "method": {"name": "r²SCAN perturbation theory, at 0 K", "program": "dft", "known_error": "In our tests against measurements, in r²SCAN, electronic permittivities of main-group and closed-shell compounds were typically 4% too high (65 crystals), and static ones under 20 were 4% off (85, mostly measured at room temperature)."}, "notes": ["The indices and the reflectance, at normal incidence, hold well below the gap and above the vibrations, and the polarisability is by Clausius and Mossotti's relation. A single permittivity is a mean over directions, and the single index and the reflectance follow from the mean electronic permittivity. The principal indices are listed lowest first, and the birefringence is their spread.", "Tensors have x along a and y in the plane of a and b, and a Born tensor is that of the atom at its site's listed position, with a row for each direction of the field.", "The listed frequencies are harmonic, at Γ and transverse, with each degenerate set given once. Stability away from Γ wasn't calculated.", "The remaining notes are on the crystal's structure and ground state.", "The gap in r²SCAN is typically 20 to 30% too narrow, by our tests."], "caution": "Some of these results are doubtful; see the notes after them.", "values": {"static_permittivity": 14.6, "electronic_permittivity": 7.49, "ionic_permittivity": 7.08, "refractive_index": 2.74, "principal_refractive_indices": [2.532, 2.834, 2.834], "birefringence": 0.302, "reflectance_below_the_gap": 0.216, "electronic_polarisability_Å3_per_formula_unit": 6.38, "static_permittivity_tensor": [[16.4, 0, 0], [0, 16.4, 0], [0, 0, 10.9]], "electronic_permittivity_tensor": [[8.03, 0, 0], [0, 8.03, 0], [0, 0, 6.41]], "born_charges_e": [{"site": "Li", "mean": 1.25, "tensor": [[1.2, 0, 0], [0, 1.2, 0], [0, 0, 1.36]]}, {"site": "Be", "mean": 1.19, "tensor": [[1.57, 0, 0], [0, 1.57, 0], [0, 0, 0.44]]}, {"site": "P", "mean": -2.45, "tensor": [[-2.77, 0, 0], [0, -2.77, 0], [0, 0, -1.8]]}], "infrared_active_frequencies_cm-1": [228, 322, 430, 632], "permittivity_that_each_adds": [3.18, 1.47, 2.41, 0.03], "other_optical_frequencies_cm-1": [206, 281, 332, 372, 449, 481], "highest_polar_longitudinal_frequency_cm-1": 638}, "structure": {"origin_choice": 2, "cell": {"a": 3.608, "c": 6.003}, "sites": [["Li", "2c", 0.25, 0.25, 0.3535], ["Be", "2a", 0.75, 0.25, 0], ["P", "2c", 0.25, 0.25, 0.783]], "relaxed_in": "r²SCAN", "starting_structure": "a measured one from the Crystallography Open Database"}, "ground_state": {"method": "r²SCAN", "program": "dft", "energy_above_hull_meV_per_atom": 0, "magnetic_order": "none"}, "notes_on_the_results": {"notes": ["The k-mesh may be coarse for the vibrations. It wasn't refined further, since a small error in their forces would change the static permittivity by under 4%.", "Of the 7.08 that the ions add to the mean permittivity, 3.18 comes from the vibration at 228 cm⁻¹ (kinetic energy 85% Li), 2.41 from that at 430 cm⁻¹ (75% Be and 25% P) and 1.47 from that at 322 cm⁻¹ (82% Li and 18% P). The polar vibrations' mean frequency, weighted by what each adds and taken over inverse squares, is 284 cm⁻¹.", "The lowest optical vibration's kinetic energy is 64% P and 32% Li, and the highest one's 81% Be and 16% P.", "The structure's symmetry forbids piezoelectricity."]}, "run_times": {"this_property": ["r²SCAN DFPT Γ-point phonons, permittivity and Born charges with their ground state (6 atoms, 192 k-points, 600-point k-mesh for the density and further k-points of its own for the field's response): 35 s on 4 vCPUs (AMD EPYC)."]}}